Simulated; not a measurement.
{"formula": "Ag3ZnGa6", "space_group": "P-3m1", "property": "Bader charges", "method": {"name": "r²SCAN, with Bader's analysis of the density", "program": "our DFT code", "known_error": "In our tests on over 100 crystals, our DFT code's and VASP's mean charges of an element differed by 0.01 e in the median, and by about 0.3 e at most, in perchlorates, where our DFT code's match a calculation with all the electrons."}, "notes": ["Sites are numbered by element in the order of the structure's list, and are given only where an element's atoms differ by 0.05 e or more.", "A Bader charge is not an oxidation state: in a salt it's usually smaller, and in an alloy it also counts how the atoms share the space.", "Our own script averages the atoms' charges, and gives any maximum of the density on a bond between two like atoms of a non-metal or metalloid to those atoms.", "Electrons between the atoms, as in an electride, count as an atom's unless the density has a maximum there."], "structure": {"cell": {"a": 3.033, "c": 21.256}, "sites": [["Ag", "1a", 0, 0, 0], ["Ag", "2c", 0, 0, 0.3019], ["Zn", "1b", 0, 0, 0.5], ["Ga", "2d", "1/3", "2/3", 0.1007], ["Ga", "2d", "1/3", "2/3", 0.4044], ["Ga", "2d", "1/3", "2/3", 0.7991]], "relaxed_in": "r²SCAN", "starting_structure": "a calculated one from the Alexandria database"}, "values": {"mean_charges_e": {"Ag": -0.16, "Zn": 0.1, "Ga": 0.06}, "charges_of_unlike_sites_e": {"Ga1": 0.09, "Ga2": 0.01, "Ga3": 0.09}, "mean_basin_volumes_Å3": {"Ag": 18.1, "Zn": 15.0, "Ga": 16.7}}, "ground_state": {"method": "r²SCAN", "program": "our DFT code", "energy_above_hull_meV_per_atom": 81, "magnetic_order": "none"}, "run_times": {"this_property": ["Our DFT code, r²SCAN single point with Bader charges (10 atoms, 768 k-points): 31 s on 4 vCPUs (AMD EPYC)."]}}